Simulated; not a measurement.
{"formula": "FePtP", "space_group": "P4/nmm", "property": "Bader charges", "method": {"name": "r²SCAN, with Bader's analysis of the density", "program": "our DFT code", "known_error": "In our tests on over 100 crystals, our DFT code's and VASP's mean charges of an element differed by 0.01 e in the median, and by about 0.3 e at most, in perchlorates, where our DFT code's match a calculation with all the electrons."}, "notes": ["A Bader charge is not an oxidation state: in a salt it's usually smaller, and in an alloy it also counts how the atoms share the space.", "Our own script averages the atoms' charges, and gives any maximum of the density on a bond between two like atoms of a non-metal or metalloid to those atoms.", "Electrons between the atoms, as in an electride, count as an atom's unless the density has a maximum there.", "The values leave out spin–orbit coupling.", "The remaining notes are on the crystal's structure and ground state.", "r²SCAN puts the magnetic metals Cr, Fe and Co too low in energy beside many of their compounds, so one that has been made can seem unstable, most of all where that element is among its competing phases.", "In square sheets of Fe in tetrahedra, r²SCAN gives moments that are too large, and often a gap. Real crystals with such sheets are mostly metals, with smaller moments or, as in FeSe and LiFeAs, no magnetic order.", "r²SCAN can give a metal moments that are too large, or that the real one lacks, and can choose the wrong order."], "structure": {"origin_choice": 2, "cell": {"a": 3.718, "c": 5.683}, "sites": [["Fe", "2a", 0.75, 0.25, 0], ["Pt", "2c", 0.25, 0.25, 0.3899], ["P", "2c", 0.25, 0.25, 0.7868]], "relaxed_in": "r²SCAN", "starting_structure": "a calculated one from the Alexandria database"}, "values": {"mean_charges_e": {"Fe": 0.44, "Pt": -0.19, "P": -0.25}, "mean_basin_volumes_Å3": {"Fe": 9.4, "Pt": 17.3, "P": 12.6}}, "ground_state": {"method": "r²SCAN", "program": "our DFT code", "energy_above_hull_meV_per_atom": 237, "magnetic_order": "antiferromagnetic"}, "run_times": {"this_property": ["Our DFT code, r²SCAN single point with Bader charges (12 atoms, 588 k-points, spin-polarised): 20 s on 16 vCPUs (AMD EPYC)."]}}